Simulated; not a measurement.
{"formula": "Ag2NiF4", "space_group": "Pbam", "property": "relaxed structure and formation energy", "method": {"name": "r²SCAN+U (U = 2.4 eV on Ni)", "program": "dft", "known_error": "On oxides and halides with a U in our tests, it missed measured formation enthalpies by 0.03 eV per atom and volumes by 1% on average. Its competing phases and elements may have used any of our builds. Put on one zero, their energies agreed within 0.13 meV per atom in nine of ten, but about one magnetic run in fifty ended in another state."}, "notes": ["A learned potential took the relaxation's first steps, and DFT finished it. No distortion of lower symmetry was looked for, except any that an order of spins or orbitals brings, so the crystal may be unstable against one.", "The hull is built from a list of measured and predicted phases of these elements, in the same method. Most of those were relaxed by a learned potential and then loosely by DFT, which in a few left the potential's cell as it was.", "The energies of the metals with a U, and of O₂, F₂ and Cl₂, each have a shift that is fitted to measured formation enthalpies.", "In our tests on fluorides of Cr and Co, the method favoured the metal's higher valence by about 0.2 eV per metal atom, which bears on the energy above the hull.", "A label such as F1 counts that element's sites, in the structure's order.", "The formation energy is relative to fcc Ag, Ni's fitted energy and F₂'s fitted energy.", "Our list of phases has no other structure of this formula, so none was compared.", "In our tests on five chlorides and bromides, the gap in r²SCAN with a U was up to 1.5 eV too narrow. We have tested no fluoride, whose gap may be several eV too narrow.", "r²SCAN+U can choose the wrong magnetic order, or give one to a crystal that really has none."], "caution": "Some of these results are doubtful; see the notes after them.", "values": {"formation_energy_eV_per_atom": -1.667, "energy_above_hull_meV_per_atom": 0, "band_gap_eV": 1.38, "gap_is_direct": false, "least_direct_gap_eV": 1.5, "density_g_per_cm3": 6.45, "volume_Å3_per_atom": 12.89, "magnetic_order": "antiferromagnetic", "kind_of_order_is_decided_in_this_method": false, "net_moment_μB_per_formula_unit": 0.0, "dimensions_of_bonding": 3, "is_polar": false, "nearest_neighbours_Å": {"Ni–F": 1.98, "Ag–F": 2.36}, "neighbours": {"Ag": "7 F at 2.36 to 2.80 Å and 3 Ag (1 at 3.00 and 2 at 3.06 Å)", "Ni": "6 F (2 at 1.98 and 4 at 2.03 Å) [NiF₆ octahedron, angles 82 to 98°]", "F1": "2 Ni at 2.03 Å (98° apart) and 3 Ag (1 at 2.36, 1 at 2.67 and 1 at 2.80 Å)", "F2": "1 Ni at 1.98 Å and 4 Ag (2 at 2.43 and 2 at 2.49 Å)"}, "shortest_distances_of_other_pairs_Å": {"Ni–Ni": 3.06, "Ag–Ni": 3.55}, "lowest_mixture_of_other_formulas": [{"formula": "AgNiF3", "space_group": "I4/mcm", "share_of_atoms": 0.714, "formation_energy_eV_per_atom": -1.866, "structure_is_from": "our own calculations"}, {"formula": "AgF", "space_group": "P6_3/mmc", "share_of_atoms": 0.286, "formation_energy_eV_per_atom": -1.169, "structure_is_from": "our own calculations"}], "energy_above_that_mixture_meV_per_atom": 0}, "structure": {"cell": {"a": 6.213, "b": 9.48, "c": 3.064}, "sites": [["Ag", "4g", 0.0433, 0.3444, 0], ["Ni", "2b", 0, 0, 0.5], ["F", "4g", 0.1891, 0.0647, 0], ["F", "4h", 0.1548, 0.8177, 0.5]], "relaxed_in": "r²SCAN+U (U = 2.4 eV on Ni)", "before_relaxation": {"source": "a calculated one from the Alexandria database", "space_group": "Pbam", "cell": {"a": 6.083, "b": 10.289, "c": 3.122}, "sites": [["Ag", "4g", 0.0519, 0.3338, 0], ["Ni", "2b", 0, 0, 0.5], ["F", "4g", 0.2055, 0.0468, 0], ["F", "4h", 0.1314, 0.8208, 0.5]]}}, "notes_on_the_results": {"notes": ["Through its 7 F, Ag shares faces with 2 Ag, edges with 3 Ag and 4 Ni, and corners with 6 Ag and 2 Ni. Through its 6 F, Ni shares edges with 8 Ag and 2 Ni, and corners with 4 Ag.", "The AgF in the mixture lies 20 meV per atom below a measured form, which is in space group Fm-3m (COD 9008598).", "The magnetic order is undecided, since the lowest states are too close to rank with confidence.", "Occupations of the d shells' natural orbitals, out of 1 for each spin, with U = 2.4 eV on Ni: Ni, majority 1.00 × 5 and minority 1.00 × 3, 0.11, 0.10.", "The band gap is indirect, from the zone-boundary point k = (0, 0, 0.5) to Γ. The least direct gap lies at Γ. Here k is in the reciprocal axes of the conventional cell."]}, "run_times": {"relaxation_and_ground_state": ["The learned potential PET-OMat, first guess at the structure, which DFT may not use (14 atoms): 14 s on 4 vCPUs (AMD EPYC).", "r²SCAN+U single point, 19 runs: from 4 s (14 atoms, 40 k-points, light settings) to 72 s (28 atoms, 75 k-points, spin-polarised, light settings) on 4 vCPUs, summing to 8.8 min.", "r²SCAN+U single point, 2 runs (spin-polarised, light settings): 10 s (14 atoms, 135 k-points) and 40 s (28 atoms, 60 k-points) on 16 vCPUs (AMD EPYC).", "r²SCAN+U relaxation, 3 runs (14 atoms, spin-polarised): from 21 s (48 k-points, 2 steps) to 44 s (216 k-points, 2 steps) on 4 vCPUs, summing to 1.7 min.", "r²SCAN+U relaxation, 3 runs (14 atoms, spin-polarised): from 6 s (48 k-points, 2 steps) to 26 s (48 k-points, 12 steps) on 16 vCPUs (AMD EPYC), summing to 48 s.", "r²SCAN+U single point with band energies (14 atoms, 216 k-points, bands at 125 k-points, spin-polarised): 4 s on one H100 GPU.", "r²SCAN+U single point with band energies (14 atoms, 216 k-points, bands at 10 k-points, spin-polarised): 49 s on 4 vCPUs (Intel Xeon 6975P-C).", "Together these used 73 vCPU-minutes and 4 s of an H100."]}}